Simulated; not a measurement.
{"formula": "Cu3SbS4", "space_group": "P-43m", "property": "band gap", "method": {"name": "HSE06, without phonons or spin–orbit coupling, but for the values that name the coupling", "program": "dft", "known_error": "In our tests HSE06 closed several narrow gaps, of up to 0.3 eV, and an optical one of 0.75 eV. A zero can also be false where the real crystal has a lower symmetry."}, "notes": ["The calculation keeps the crystal's symmetry, so it could miss a gap that needs orbitals or charges to order, or atoms to pair.", "The remaining notes are on the crystal's structure and ground state.", "r²SCAN puts Cu's and Ag's filled d levels too high, so such a compound's gap is typically 0.6 to 1.1 eV too narrow, and can close."], "values": {"band_gap_eV": 0.0, "band_gap_with_spin_orbit_eV": 0.0}, "measured": ["Measured on Cu3SbS4 (famatinite, I-42m): band gap 0.74 eV (298 K)."], "structure": {"cell": {"a": 5.371}, "sites": [["Cu", "3c", 0, 0.5, 0.5], ["Sb", "1a", 0, 0, 0], ["S", "4e", 0.2636, 0.2636, 0.2636]], "relaxed_in": "r²SCAN", "starting_structure": "a calculated one from the Alexandria database"}, "ground_state": {"method": "r²SCAN", "program": "dft", "energy_above_hull_meV_per_atom": 18, "band_gap_eV": 0.0, "band_gap_with_spin_orbit_eV": 0.0, "magnetic_order": "none"}, "notes_on_the_results": {"notes": ["The valence and conduction bands overlap, by at least 0.41 eV.", "When HSE06 is made self-consistent with spin–orbit coupling, any gap is still under 0.05 eV."]}, "run_times": {"this_property": ["HSE06 single point with band energies (8 atoms, 5×5×5 k-mesh, bands at 4 k-points): 74 s on 16 vCPUs (AMD EPYC).", "HSE06 single point (8 atoms, 5×5×5 k-mesh): 19 s on 16 vCPUs (AMD EPYC).", "HSE06+SOC single point with band energies (8 atoms, 5×5×5 k-mesh, bands at 2 k-points): 3.6 min on 16 vCPUs (AMD EPYC).", "Together these used 82 vCPU-minutes."]}}